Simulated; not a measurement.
{"formula": "AgPuCl6", "space_group": "R-3", "property": "band gap", "method": {"name": "HSE06, without phonons or spin–orbit coupling", "program": "dft", "known_error": "We have no test on such magnets, and in our tests on four magnetic dioxides of actinides HSE06 missed the measured gap by 0.3 eV on average."}, "notes": ["The least direct gap is taken within one spin.", "Spin–orbit coupling, which is left out, splits a partly filled f shell, and may change this gap markedly.", "Coordinates of k are in the reciprocal axes of the conventional cell.", "The remaining notes are on the crystal's structure and ground state.", "A partly filled 5f shell has several states in r²SCAN, and a calculation can end in one that is up to 0.1 eV per atom above the lowest, with another gap and another ranking of the magnetic orders.", "r²SCAN puts the filled 5f levels of plutonium too high and the empty ones too low, so the real gap may be much wider than r²SCAN's, as it was by 1.5 to 2 eV in our tests of three dioxides.", "r²SCAN+rVV10 can choose the wrong magnetic order, or give one to a crystal that really has none."], "caution": "The crystal's structure or ground state is in some doubt; see the notes after the results.", "values": {"band_gap_eV": 1.0, "gap_type": "indirect", "valence_top_at": "zone-boundary point k = (0, 0.5, 1)", "conduction_bottom_at": "zone-boundary point k = (0, 0, 1.5)", "least_direct_gap_eV": 1.12, "least_direct_gap_at": "zone-boundary point k = (0, 0.5, 1)", "band_gap_with_spin_orbit_eV": null}, "structure": {"cell": {"a": 6.361, "c": 17.827}, "sites": [["Ag", "3a", 0, 0, 0], ["Pu", "3b", 0, 0, 0.5], ["Cl", "18f", -0.0077, 0.3204, 0.582]], "relaxed_in": "r²SCAN+rVV10", "starting_structure": "a calculated one from the Open Quantum Materials Database"}, "ground_state": {"method": "r²SCAN+rVV10", "program": "dft", "energy_above_hull_meV_per_atom": 51, "band_gap_eV": 0.45, "band_gap_with_spin_orbit_eV": 0.5, "magnetic_order": "ferromagnetic", "kind_of_order_is_decided_in_this_method": false}, "notes_on_the_results": {"notes": ["Both edges belong to the majority spin.", "HSE06 with spin–orbit coupling isn't set up here for magnets. The change that the coupling makes in r²SCAN+rVV10 would leave a gap of 1.05 eV, but what it does to this partly filled shell there needn't hold in HSE06.", "The remaining notes are on the crystal's structure and ground state.", "The ground state's moments on plutonium are the spins alone, without the orbital moments that spin–orbit coupling brings. The real moments on plutonium, and their order, may be quite different, or they may vanish.", "The magnetic order is undecided, since the lowest states are too close to rank with confidence.", "The gap depends on the order: in r²SCAN+rVV10 and on the same k-points, another state, with opposed spins and no net moment, has a gap that is 0.12 eV wider."]}, "run_times": {"this_property": ["HSE06 single point with band energies, 2 runs (8 atoms, 50 k-points, bands at 2 k-points, spin-polarised): 2.3 to 7.5 min each on 16 vCPUs.", "PBEsol+U single point, 2 runs (8 atoms, 16 k-points, spin-polarised): 6 to 8 s each on 4 vCPUs.", "PBEsol+U search for the lowest filling of the orbitals (8 atoms, 16 k-points, spin-polarised, light settings): 23 s on 4 vCPUs (AMD EPYC).", "Together these used 2.7 vCPU-hours."]}}